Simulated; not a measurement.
{"formula": "Na2NbO3F", "space_group": "P4/nmm", "property": "band gap", "method": {"name": "HSE06, without phonons or spin–orbit coupling, but for the values that name the coupling", "program": "dft", "known_error": "In our tests on 25 oxides of early transition metals to which it gave 2 to 4 eV, HSE06 missed the measured gap, mostly an edge of absorption, by 0.4 eV on average, and was usually too wide."}, "structure": {"origin_choice": 2, "cell": {"a": 3.913, "c": 12.127}, "sites": [["Na", "2c", 0.25, 0.25, 0.0949], ["Na", "2c", 0.25, 0.25, 0.3977], ["Nb", "2c", 0.25, 0.25, 0.7583], ["O", "2c", 0.25, 0.25, 0.9083], ["O", "4f", 0.75, 0.25, 0.2614], ["F", "2c", 0.25, 0.25, 0.5784]], "relaxed_in": "r²SCAN", "starting_structure": "a calculated one from the Open Quantum Materials Database"}, "values": {"band_gap_eV": 3.23, "gap_type": "indirect", "valence_top_at": "M", "conduction_bottom_at": "Γ", "least_direct_gap_eV": 4.1, "least_direct_gap_at": "Γ", "band_gap_with_spin_orbit_eV": 3.23}, "ground_state": {"method": "r²SCAN", "program": "dft", "energy_above_hull_meV_per_atom": 57, "band_gap_eV": 2.29, "magnetic_order": "none"}, "notes_on_the_results": {"notes": ["Spin–orbit coupling doesn't change the gap in r²SCAN on this structure, and so is taken not to change HSE06's."]}, "run_times": {"this_property": ["HSE06 single point with band energies (14 atoms, 50 k-points, bands at 2 k-points): 15 s on 16 vCPUs (Intel Xeon).", "r²SCAN+SOC single point with band energies (14 atoms, 50 k-points, with a search for the band edges over many further k-points): 9 s on 16 vCPUs (Intel Xeon).", "Together these used 6.4 vCPU-minutes.", "Of these, the runs added for a study of the band edges with spin–orbit coupling (methods run: r²SCAN+SOC) used 2.4 vCPU-minutes.", "A calculation may also rest on runs that weren't added for it."]}}